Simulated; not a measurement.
{"formula": "GeI2", "space_group": "P6_3mc", "property": "band gap", "method": {"name": "HSE06, without phonons or spin–orbit coupling, but for the values that name the coupling", "program": "dft", "known_error": "In our tests on 31 oxides and halides of Zn, Cd, Ga, In, Ge, Sn or Sb, HSE06's gap was nearly always narrower than the measured one, by 0.55 eV on average."}, "notes": ["HSE06's band edges were sought on its k-mesh, at points where the ground state's bands lie at or near their edges, and where its own levels pointed to a narrower gap. So a place that symmetry doesn't fix is usually taken from those bands, and is only rough.", "The change that spin–orbit coupling makes to the gap is from HSE06 made self-consistent with it.", "Coordinates of k are in the reciprocal axes of the conventional cell."], "values": {"band_gap_eV": 2.59, "gap_type": "indirect", "valence_top_at": "near k = (0.07, 0.03, 0)", "conduction_bottom_at": "Γ", "least_direct_gap_eV": 2.62, "least_direct_gap_at": "Γ", "band_gap_with_spin_orbit_eV": 2.43, "gap_type_with_spin_orbit": "direct, or nearly so", "least_direct_gap_with_spin_orbit_eV": 2.43}, "measured": ["Measured on GeI2 (P-3m1): band gap 2.59 eV (optical measurement)."], "structure": {"cell": {"a": 4.22, "c": 13.831}, "sites": [["Ge", "2b", "1/3", "2/3", 0], ["I", "2a", 0, 0, 0.1265], ["I", "2b", "1/3", "2/3", 0.3735]], "relaxed_in": "r²SCAN+rVV10", "starting_structure": "a calculated one from the Materials Cloud three-dimensional crystals database, as copied in the data set Massive Atomic Diversity"}, "ground_state": {"method": "r²SCAN+rVV10", "program": "dft", "energy_above_hull_meV_per_atom": 0, "band_gap_eV": 2.19, "band_gap_with_spin_orbit_eV": 2.05, "magnetic_order": "none"}, "notes_on_the_results": {"notes": ["At their nearest, the two edges' k-points lie 0.15 Å⁻¹ apart."]}, "run_times": {"this_property": ["HSE06 single point with band energies, 2 runs (6 atoms): 23 s (32 k-points, bands at 2 k-points) and 35 s (72 k-points, bands at 1 k-point) on 16 vCPUs (AMD EPYC).", "HSE06+SOC single point with band energies (6 atoms, 32 k-points, bands at 2 k-points): 2.9 min on 16 vCPUs (AMD EPYC).", "Together these used 62 vCPU-minutes."]}}